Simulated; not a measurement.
{"formula": "CuMn5Se8", "space_group": "F-43m", "property": "orbital make-up of the electronic states", "method": {"name": "r²SCAN, with Löwdin's projections of the states", "program": "our DFT code", "known_error": "In our tests on 61 crystals, our DFT code and VASP agreed within 0.05 eV on a centre and 1 point on a share nine times in ten, but another choice of orbitals often changes a share by 10 to 60% of itself, and typically moves a centre by 0.1 eV, or by 0.3 for an early metal's d and 0.7 for a metal's p."}, "notes": ["Our DFT code projects the states on free atoms' orbitals, made orthogonal by Löwdin's method, and our own script averages over energy, so counts and shares are approximate.", "A shell's centre is the mean energy of the middle 80% of its filled states, over all its element's atoms, and its marks are the means around their 10% and 90% points. Its count includes its share of the bonds, so a formally empty shell has one too.", "Energies are from the Fermi level, and states are counted down to −12 eV, or −17 for Se 4p. A shell may have gaps between its marks, so its centre is a mean and needn't be a level. Weight in a distant band can pull a mark far out, and the centre too.", "Densities of states are of both spins, and are converged to about 5%, except beside narrow peaks and in dips. Those at the Fermi level are averaged over about 0.1 eV, so beside a steep edge they take in its tail.", "The rest of the states lies in shells that aren't named, such as most elements' outer s, or in no orbital, as between the atoms. Most metals' empty p shells aren't projected on, so their neighbours' counts and shares take in part of that weight.", "These states are calculated without spin–orbit coupling, which would split Se 4p.", "The remaining notes are on the crystal's structure and ground state.", "Without a U, r²SCAN can turn an insulating sulfide or selenide with moments into a metal, as r²SCAN did GaV₄S₈ in our tests, though most such metals had no gap in HSE06 either.", "r²SCAN can give a metal moments that are too large, or that the real one lacks, and can choose the wrong order.", "r²SCAN's large moments on Mn made several metals' volumes over 5% too large in our tests."], "caution": "The crystal's structure or ground state is in some doubt; see the notes after the results.", "structure": {"cell": {"a": 10.621}, "sites": [["Cu", "4a", 0, 0, 0], ["Mn", "4c", 0.25, 0.25, 0.25], ["Mn", "16e", 0.628, 0.628, 0.628], ["Se", "16e", 0.3843, 0.3843, 0.3843], ["Se", "16e", 0.8691, 0.8691, 0.8691]], "relaxed_in": "r²SCAN", "starting_structure": "a calculated one from the Alexandria database"}, "values": {"filled_shells": {"Cu 3d": {"electrons_per_atom": 9.7, "centre_eV": -2.39, "lower_mark_eV": -3.9, "upper_mark_eV": -1.2}, "Mn 3d": {"electrons_per_atom": 5.3, "centre_eV": -3.63, "lower_mark_eV": -4.9, "upper_mark_eV": -1.9}, "Se 4p": {"electrons_per_atom": 4.8, "centre_eV": -3.32, "lower_mark_eV": -5.4, "upper_mark_eV": -1.1}}, "states_at_the_fermi_level_per_eV_per_atom": 0.38, "mean_states_per_eV_per_atom_in_ranges_from_the_fermi_level": {"−1.5 to 0 eV": 0.43, "−0.3 to 0 eV": 0.41, "0 to 0.3 eV": 0.38, "0 to 1.5 eV": 0.41}, "shares_at_the_fermi_level_percent": {"Se 4p": 66, "Mn 3d": 25, "Cu 3d": 4, "the rest": 5}, "states_at_the_fermi_level_per_eV_per_atom_of_its_element": {"Cu 3d": 0.21, "Mn 3d": 0.26, "Se 4p": 0.44}}, "ground_state": {"method": "r²SCAN", "program": "our DFT code", "energy_above_hull_meV_per_atom": 17, "magnetic_order": "ferromagnetic"}, "notes_on_the_results": {"notes": ["Within 1.5 eV of the Fermi level the density of states, per eV and atom and averaged over about 0.1 eV, is highest (1.02) at the upper end of that range. Within 1.5 eV of the Fermi level it is lowest (0.22) at +1.05 eV.", "The remaining notes are on the crystal's structure and ground state.", "The Mn ions lie on a symmetry axis and, by a rough count from the net moment, may have their d level partly filled, and no run started from a Jahn–Teller distortion that alternates from ion to ion. So r²SCAN could have missed a gap that needs such a distortion, or an order of the orbitals or charges."]}, "run_times": {"this_property": ["Our DFT code, r²SCAN single point with density of states (14 atoms, 6×6×6 k-mesh, 11×11×11 k-mesh for the density of states, spin-polarised): 78 s on 16 vCPUs (AMD EPYC)."]}}